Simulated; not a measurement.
{"property": "energy of a planar fault in a random alloy", "host": "GaAs", "host_structure": "zinc-blende", "alloy": "Ga(1−x)In(x)As at x = 1", "fault": "intrinsic stacking fault on (1 1 1)", "series": ["The intrinsic stacking fault on (1 1 1) in zinc-blende Ga(1−x)In(x)As"], "definition": "The energy is the excess over the same cell before it slips, for each unit of area. This is a pure end of the alloys' series, in their cell and settings, which are less converged than those of a pure crystal's own record.", "method": "r²SCAN, with plane waves and PAW, in a leaning periodic cell of 144 atoms with no vacuum, and one fault in its 21 Å. Its volume and atoms were relaxed. After each slip the atoms and the cell's height relaxed again. The plane waves faded out smoothly about a cutoff of 390 eV, with Gaussian smearing of 0.02 eV, and energies are taken to zero width. It was relaxed on 2×2×1 k-points, and its energy is on 3×3×1. The DFT code's search for lower electronic states ran on each final structure, and included magnetic ones. HSE06 and PBEsol repeated it as single points on r²SCAN's structures, at 300 and 300 eV. The structures were scaled by 0.999 for PBEsol, which brings the pure host to that functional's own volume. HSE06 took the coarser mesh, and its energies add r²SCAN's change from that to the finer one. There is no spin–orbit coupling, and no vibration or temperature.", "known_errors": "The changes from the pure host missed their check against six measured alloys, of Cu, Ag, Ni and Ge. All fell, as measured, but five fell too far, and the median error was 91% (19 mJ/m²). In Cu that can take the energy below zero, where the measured ones stay positive. The one semiconductor was GeSi, whose measured change is within its own error. Real alloys needn't be random. Denser k-meshes moved three metallic alloys' energies by about 2 mJ/m² or less, which is up to a third of a small one. Six pure metals in this short cell were within 3 mJ/m² of their own records, which is 16% for Ag. Dilute cells from different seeds can be alike, and then understate the error.", "fault_energy_mJ_per_m2": {"r2SCAN": 28.4, "HSE06": 25.6, "PBEsol": 30.9}, "agreement": "The methods agree on the sign. They span 5.3, or 19% of their mean size.", "at_the_fault_r2SCAN": {"on_the_coarser_mesh_mJ_per_m2": 28.4, "expansion_along_the_normal_ang": 0.02, "bonds_across_a_plane": {"As–In": {"count": 36.0, "mean_ang": 2.646}}}, "before_the_slip_r2SCAN": {"a_ang": 6.107, "a_over_the_host's": 1.0775, "bonds_in_the_cell": {"As–In": {"count": 288.0, "mean_ang": 2.644}}, "mean_bader_charges_e": {"In": 0.84, "As": -0.84}, "cell_ang": [[12.956, -7.48, 0.0], [0.0, 14.96, 0.0], [0.0, 0.0, 21.157]], "atoms_ang": ["In 2.159 1.247 0.440", "In 4.319 4.987 0.440", "In 6.478 1.247 0.440", "In 8.637 4.987 0.440", "In 10.797 1.247 0.440", "In 0.000 12.467 0.440", "In 2.159 8.727 0.440", "In 4.319 -2.493 0.440", "In 6.478 8.727 0.440", "In 8.637 -2.493 0.440", "In 10.797 -6.233 0.440", "In 0.000 4.987 0.440", "As 2.159 1.247 3.086", "As 4.319 4.987 3.086", "As 6.478 1.247 3.086", "As 8.637 4.987 3.086", "As 10.797 1.247 3.086", "As 0.000 12.467 3.086", "As 2.159 8.727 3.086", "As 4.319 -2.493 3.086", "As 6.478 8.727 3.086", "As 8.637 -2.493 3.086", "As 10.797 -6.233 3.086", "As 0.000 4.987 3.086", "In 4.319 2.493 3.966", "In 6.478 6.233 3.966", "In 8.637 2.493 3.966", "In 10.797 6.233 3.966", "In 0.000 9.974 3.966", "In 2.159 -1.247 3.966", "In 4.319 9.974 3.966", "In 6.478 -1.247 3.966", "In 8.637 -4.987 3.966", "In 10.797 -1.247 3.966", "In 0.000 2.493 3.966", "In 2.159 6.233 3.966", "As 4.319 2.493 6.612", "As 6.478 6.233 6.612", "As 8.637 2.493 6.612", "As 10.797 6.233 6.612", "As 0.000 9.974 6.612", "As 2.159 -1.247 6.612", "As 4.319 9.974 6.612", "As 6.478 -1.247 6.612", "As 8.637 -4.987 6.612", "As 10.797 -1.247 6.612", "As 0.000 2.493 6.612", "As 2.159 6.233 6.612", "In 0.000 0.000 7.493", "In 2.159 3.740 7.493", "In 4.319 0.000 7.493", "In 6.478 3.740 7.493", "In 8.637 0.000 7.493", "In 10.797 3.740 7.493", "In 0.000 7.480 7.493", "In 2.159 11.220 7.493", "In 4.319 7.480 7.493", "In 6.478 -3.740 7.493", "In 8.637 7.480 7.493", "In 10.797 -3.740 7.493", "As 0.000 0.000 10.138", "As 2.159 3.740 10.138", "As 4.319 0.000 10.138", "As 6.478 3.740 10.138", "As 8.637 0.000 10.138", "As 10.797 3.740 10.138", "As 0.000 7.480 10.138", "As 2.159 11.220 10.138", "As 4.319 7.480 10.138", "As 6.478 -3.740 10.138", "As 8.637 7.480 10.138", "As 10.797 -3.740 10.138", "In 2.159 1.247 11.019", "In 4.319 4.987 11.019", "In 6.478 1.247 11.019", "In 8.637 4.987 11.019", "In 10.797 1.247 11.019", "In 0.000 12.467 11.019", "In 2.159 8.727 11.019", "In 4.319 -2.493 11.019", "In 6.478 8.727 11.019", "In 8.637 -2.493 11.019", "In 10.797 -6.233 11.019", "In 0.000 4.987 11.019", "As 2.159 1.247 13.664", "As 4.319 4.987 13.664", "As 6.478 1.247 13.664", "As 8.637 4.987 13.664", "As 10.797 1.247 13.664", "As 0.000 12.467 13.664", "As 2.159 8.727 13.664", "As 4.319 -2.493 13.664", "As 6.478 8.727 13.664", "As 8.637 -2.493 13.664", "As 10.797 -6.233 13.664", "As 0.000 4.987 13.664", "In 4.319 2.493 14.545", "In 6.478 6.233 14.545", "In 8.637 2.493 14.545", "In 10.797 6.233 14.545", "In 0.000 9.974 14.545", "In 2.159 -1.247 14.545", "In 4.319 9.974 14.545", "In 6.478 -1.247 14.545", "In 8.637 -4.987 14.545", "In 10.797 -1.247 14.545", "In 0.000 2.493 14.545", "In 2.159 6.233 14.545", "As 4.319 2.493 17.191", "As 6.478 6.233 17.191", "As 8.637 2.493 17.191", "As 10.797 6.233 17.191", "As 0.000 9.974 17.191", "As 2.159 -1.247 17.191", "As 4.319 9.974 17.191", "As 6.478 -1.247 17.191", "As 8.637 -4.987 17.191", "As 10.797 -1.247 17.191", "As 0.000 2.493 17.191", "As 2.159 6.233 17.191", "In 0.000 0.000 18.071", "In 2.159 3.740 18.071", "In 4.319 0.000 18.071", "In 6.478 3.740 18.071", "In 8.637 0.000 18.071", "In 10.797 3.740 18.071", "In 0.000 7.480 18.071", "In 2.159 11.220 18.071", "In 4.319 7.480 18.071", "In 6.478 -3.740 18.071", "In 8.637 7.480 18.071", "In 10.797 -3.740 18.071", "As 0.000 0.000 20.717", "As 2.159 3.740 20.717", "As 4.319 0.000 20.717", "As 6.478 3.740 20.717", "As 8.637 0.000 20.717", "As 10.797 3.740 20.717", "As 0.000 7.480 20.717", "As 2.159 11.220 20.717", "As 4.319 7.480 20.717", "As 6.478 -3.740 20.717", "As 8.637 7.480 20.717", "As 10.797 -3.740 20.717"]}, "run_times": ["r²SCAN relaxation of the perfect crystal, in the DFT code (2 atoms): 9 s on 8 vCPUs (AMD EPYC).", "r²SCAN relaxation and single point of the perfect alloy, in the DFT code (144 atoms): 293 s on 16 vCPUs (AMD EPYC).", "r²SCAN relaxation and single point of the alloy, slipped on one plane, in the DFT code (144 atoms): 265 s on 16 vCPUs (AMD EPYC).", "HSE06 single points on r²SCAN's structures, in the DFT code (144 atoms): 47 s on one H200.", "PBEsol search for the perfect crystal's volume, in the DFT code (2 atoms): 3 s on 8 vCPUs (AMD EPYC).", "PBEsol single points on r²SCAN's structures, in the DFT code, 2 runs (144 atoms): 90 to 100 s each on 16 vCPUs (AMD EPYC)."]}